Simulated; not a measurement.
{"series": "X• + H₂O → X–OH + H (X is the site's own atom), at the dangling bond that H127 leaves in a stack of SiO₂ on Si(110), and in stacks of the same bonding, by the channel's share of Ge", "what_changes": "the channel's share of Ge", "about": "These values are gathered from the members' own records, and the series may have further members that aren't given here. A pair of members is compared in the methods that have both. The methods disagree on it if two put it in opposite orders, each by more than any stated margin, and it's otherwise too close to tell if one is within that margin. Signs are counted likewise. A percentage is null where the mean size is within the margin. Agreement between methods doesn't show that they're right.", "quantities": [{"quantity": "the barrier from the start, in eV", "methods_and_checks": ["Plane-wave PAW DFT, with waves that fade out about a cutoff of 510 eV and end at 561, the one k-point (¼, ¼, ¼) and 0.01 eV of Gaussian smearing. A learned potential proposed each route, and r²SCAN and HSE06 each relaxed its ends and its elastic band, unless a member's note says otherwise. The other hybrids are single points on HSE06's path, and the other functionals on r²SCAN's. Each member has its own lowest route, so the partner atoms can differ, as well as what the series changes. A route has a start and an end. Each is this route's own local minimum, with the reactants or the products side by side, and their lowest form can lie well under it. A site alone was relaxed once from the clean stack's structure, with no search for lower forms. Against 10 measured activation energies of H₂'s reaction with dangling bonds and of the H's loss, with zero-point terms, HSE06 was 0.35 eV off on average (16% of their size). That missed our marks, but beat predicting no change between like cases. The others' mean misses were: HISS 0.36 eV (17%), r²SCAN 0.39 eV (18%). At the Si and Ge of a channel, its barriers counted from H₂ in the gas were on average 0.33 eV too low (21%), and its energies to free an H atom 0.48 eV too high (18%). Some of the measured barriers count from H₂ dissolved in the oxide, which could move that first error by 0.1 eV (6%) either way. Those are all in Si, SiGe, SiC or SiO₂, and no other material's, passivant's or step's energy was checked."], "members": [{"member": "0%: a dangling bond on Si, backed by three O, with Si", "note": "In HSE06 and r²SCAN the program warned that an end may lie above its minimum, which would make the barrier from it too low. In HSE06 the path from the end has to climb at least 1.43 eV out of a well past the top, which is more than its barrier. So no rate is given that way. In HSE06 the path passes a well of at least 1.43 eV, so it is more than one step, and only one of its tops was climbed. In HSE06 the path dips at least 1.30 eV under its start on that side of the top, so the barrier from that dip is higher. In r²SCAN the path from the start has to climb at least 1.03 eV out of a well past the top, which is more than its barrier. So no rate is given that way. In r²SCAN the path passes a well of at least 1.03 eV, so it is more than one step, and only one of its tops was climbed. In r²SCAN the path dips at least 0.76 eV under its end on that side of the top, so the barrier from that dip is higher. An H lies between its bonds at only one of HSE06's and r²SCAN's tops. So r²SCAN's zero-point terms may not suit the hybrids' barriers, and neither the hybrids' rates nor an isotope ratio is given.", "HSE06": 0.24, "HISS": 0.34, "LC-ωPBE": 0.38, "r²SCAN": 0.14, "r²SCAN+rVV10": 0.13, "RPBE": 0.04}, {"member": "25%: a dangling bond on Si, backed by three O, with Si₀.₇₅Ge₀.₂₅", "note": "In HSE06 and r²SCAN the program warned that an end may lie above its minimum, which would make the barrier from it too low. An H lies between its bonds at only one of HSE06's and r²SCAN's tops. So r²SCAN's zero-point terms may not suit the hybrids' barriers, and neither the hybrids' rates nor an isotope ratio is given.", "HSE06": 0.23, "HISS": 0.32, "LC-ωPBE": 0.42, "r²SCAN": 0.14, "r²SCAN+rVV10": 0.13, "RPBE": 0.04}], "agreement": {"margin": 0.05, "all methods": {"on_each_member's_sign": {"agree": 0, "disagree": 0, "too_close_to_tell": 2}, "on_each_pair's_order": {"agree": 0, "disagree": 0, "too_close_to_tell": 1}}, "HISS against HSE06": {"on_each_member's_sign": {"agree": 2, "disagree": 0}, "on_each_pair's_order": {"agree": 0, "disagree": 0, "too_close_to_tell": 1}, "mean_difference": 0.095, "mean_absolute_difference_as_percent_of_the_mean_size": 40.4, "mean_absolute_difference_in_changes_between_members_as_percent_of_their_mean_size": null}, "LC-ωPBE against HSE06": {"on_each_member's_sign": {"agree": 2, "disagree": 0}, "on_each_pair's_order": {"agree": 0, "disagree": 0, "too_close_to_tell": 1}, "mean_difference": 0.165, "mean_absolute_difference_as_percent_of_the_mean_size": 70.2, "mean_absolute_difference_in_changes_between_members_as_percent_of_their_mean_size": null}, "r²SCAN against HSE06": {"on_each_member's_sign": {"agree": 2, "disagree": 0}, "on_each_pair's_order": {"agree": 0, "disagree": 0, "too_close_to_tell": 1}, "mean_difference": -0.095, "mean_absolute_difference_as_percent_of_the_mean_size": 40.4, "mean_absolute_difference_in_changes_between_members_as_percent_of_their_mean_size": null}, "r²SCAN+rVV10 against HSE06": {"on_each_member's_sign": {"agree": 2, "disagree": 0}, "on_each_pair's_order": {"agree": 0, "disagree": 0, "too_close_to_tell": 1}, "mean_difference": -0.105, "mean_absolute_difference_as_percent_of_the_mean_size": 44.7, "mean_absolute_difference_in_changes_between_members_as_percent_of_their_mean_size": null}, "RPBE against HSE06": {"on_each_member's_sign": {"agree": 0, "disagree": 0, "too_close_to_tell": 2}, "on_each_pair's_order": {"agree": 0, "disagree": 0, "too_close_to_tell": 1}, "mean_difference": -0.195, "mean_absolute_difference_as_percent_of_the_mean_size": 83.0, "mean_absolute_difference_in_changes_between_members_as_percent_of_their_mean_size": null}}}, {"quantity": "the reverse barrier, in eV", "methods_and_checks": ["Plane-wave PAW DFT, with waves that fade out about a cutoff of 510 eV and end at 561, the one k-point (¼, ¼, ¼) and 0.01 eV of Gaussian smearing. A learned potential proposed each route, and r²SCAN and HSE06 each relaxed its ends and its elastic band, unless a member's note says otherwise. The other hybrids are single points on HSE06's path, and the other functionals on r²SCAN's. Each member has its own lowest route, so the partner atoms can differ, as well as what the series changes. A route has a start and an end. Each is this route's own local minimum, with the reactants or the products side by side, and their lowest form can lie well under it. A site alone was relaxed once from the clean stack's structure, with no search for lower forms. Against 10 measured activation energies of H₂'s reaction with dangling bonds and of the H's loss, with zero-point terms, HSE06 was 0.35 eV off on average (16% of their size). That missed our marks, but beat predicting no change between like cases. The others' mean misses were: HISS 0.36 eV (17%), r²SCAN 0.39 eV (18%). At the Si and Ge of a channel, its barriers counted from H₂ in the gas were on average 0.33 eV too low (21%), and its energies to free an H atom 0.48 eV too high (18%). Some of the measured barriers count from H₂ dissolved in the oxide, which could move that first error by 0.1 eV (6%) either way. Those are all in Si, SiGe, SiC or SiO₂, and no other material's, passivant's or step's energy was checked."], "members": [{"member": "0%: a dangling bond on Si, backed by three O, with Si", "note": "In HSE06 and r²SCAN the program warned that an end may lie above its minimum, which would make the barrier from it too low. In HSE06 the path from the end has to climb at least 1.43 eV out of a well past the top, which is more than its barrier. So no rate is given that way. In HSE06 the path passes a well of at least 1.43 eV, so it is more than one step, and only one of its tops was climbed. In HSE06 the path dips at least 1.30 eV under its start on that side of the top, so the barrier from that dip is higher. In r²SCAN the path from the start has to climb at least 1.03 eV out of a well past the top, which is more than its barrier. So no rate is given that way. In r²SCAN the path passes a well of at least 1.03 eV, so it is more than one step, and only one of its tops was climbed. In r²SCAN the path dips at least 0.76 eV under its end on that side of the top, so the barrier from that dip is higher. An H lies between its bonds at only one of HSE06's and r²SCAN's tops. So r²SCAN's zero-point terms may not suit the hybrids' barriers, and neither the hybrids' rates nor an isotope ratio is given.", "HSE06": 0.67, "HISS": 0.89, "LC-ωPBE": 0.9, "r²SCAN": 0.61, "r²SCAN+rVV10": 0.58, "RPBE": 0.28}, {"member": "25%: a dangling bond on Si, backed by three O, with Si₀.₇₅Ge₀.₂₅", "note": "In HSE06 and r²SCAN the program warned that an end may lie above its minimum, which would make the barrier from it too low. An H lies between its bonds at only one of HSE06's and r²SCAN's tops. So r²SCAN's zero-point terms may not suit the hybrids' barriers, and neither the hybrids' rates nor an isotope ratio is given.", "HSE06": 0.83, "HISS": 1.04, "LC-ωPBE": 1.11, "r²SCAN": 0.76, "r²SCAN+rVV10": 0.75, "RPBE": 0.47}], "agreement": {"margin": 0.05, "all methods": {"on_each_member's_sign": {"agree": 2, "disagree": 0}, "on_each_pair's_order": {"agree": 1, "disagree": 0}}, "HISS against HSE06": {"on_each_member's_sign": {"agree": 2, "disagree": 0}, "on_each_pair's_order": {"agree": 1, "disagree": 0}, "mean_difference": 0.215, "mean_absolute_difference_as_percent_of_the_mean_size": 28.7, "mean_absolute_difference_in_changes_between_members_as_percent_of_their_mean_size": 6.2}, "LC-ωPBE against HSE06": {"on_each_member's_sign": {"agree": 2, "disagree": 0}, "on_each_pair's_order": {"agree": 1, "disagree": 0}, "mean_difference": 0.255, "mean_absolute_difference_as_percent_of_the_mean_size": 34.0, "mean_absolute_difference_in_changes_between_members_as_percent_of_their_mean_size": 31.3}, "r²SCAN against HSE06": {"on_each_member's_sign": {"agree": 2, "disagree": 0}, "on_each_pair's_order": {"agree": 1, "disagree": 0}, "mean_difference": -0.065, "mean_absolute_difference_as_percent_of_the_mean_size": 8.7, "mean_absolute_difference_in_changes_between_members_as_percent_of_their_mean_size": 6.2}, "r²SCAN+rVV10 against HSE06": {"on_each_member's_sign": {"agree": 2, "disagree": 0}, "on_each_pair's_order": {"agree": 1, "disagree": 0}, "mean_difference": -0.085, "mean_absolute_difference_as_percent_of_the_mean_size": 11.3, "mean_absolute_difference_in_changes_between_members_as_percent_of_their_mean_size": 6.3}, "RPBE against HSE06": {"on_each_member's_sign": {"agree": 2, "disagree": 0}, "on_each_pair's_order": {"agree": 1, "disagree": 0}, "mean_difference": -0.375, "mean_absolute_difference_as_percent_of_the_mean_size": 50.0, "mean_absolute_difference_in_changes_between_members_as_percent_of_their_mean_size": 18.8}}}, {"quantity": "the reaction energy, in eV", "methods_and_checks": ["Plane-wave PAW DFT, with waves that fade out about a cutoff of 510 eV and end at 561, the one k-point (¼, ¼, ¼) and 0.01 eV of Gaussian smearing. A learned potential proposed each route, and r²SCAN and HSE06 each relaxed its ends and its elastic band, unless a member's note says otherwise. The other hybrids are single points on HSE06's path, and the other functionals on r²SCAN's. Each member has its own lowest route, so the partner atoms can differ, as well as what the series changes. A route has a start and an end. Each is this route's own local minimum, with the reactants or the products side by side, and their lowest form can lie well under it. A site alone was relaxed once from the clean stack's structure, with no search for lower forms. Against 10 measured activation energies of H₂'s reaction with dangling bonds and of the H's loss, with zero-point terms, HSE06 was 0.35 eV off on average (16% of their size). That missed our marks, but beat predicting no change between like cases. The others' mean misses were: HISS 0.36 eV (17%), r²SCAN 0.39 eV (18%). At the Si and Ge of a channel, its barriers counted from H₂ in the gas were on average 0.33 eV too low (21%), and its energies to free an H atom 0.48 eV too high (18%). Some of the measured barriers count from H₂ dissolved in the oxide, which could move that first error by 0.1 eV (6%) either way. Those are all in Si, SiGe, SiC or SiO₂, and no other material's, passivant's or step's energy was checked."], "members": [{"member": "0%: a dangling bond on Si, backed by three O, with Si", "note": "In HSE06 and r²SCAN the program warned that an end may lie above its minimum, which would make the barrier from it too low. In HSE06 the path from the end has to climb at least 1.43 eV out of a well past the top, which is more than its barrier. So no rate is given that way. In HSE06 the path passes a well of at least 1.43 eV, so it is more than one step, and only one of its tops was climbed. In HSE06 the path dips at least 1.30 eV under its start on that side of the top, so the barrier from that dip is higher. In r²SCAN the path from the start has to climb at least 1.03 eV out of a well past the top, which is more than its barrier. So no rate is given that way. In r²SCAN the path passes a well of at least 1.03 eV, so it is more than one step, and only one of its tops was climbed. In r²SCAN the path dips at least 0.76 eV under its end on that side of the top, so the barrier from that dip is higher. An H lies between its bonds at only one of HSE06's and r²SCAN's tops. So r²SCAN's zero-point terms may not suit the hybrids' barriers, and neither the hybrids' rates nor an isotope ratio is given.", "HSE06": -0.43, "HISS": -0.55, "LC-ωPBE": -0.52, "r²SCAN": -0.47, "r²SCAN+rVV10": -0.45, "RPBE": -0.24}, {"member": "25%: a dangling bond on Si, backed by three O, with Si₀.₇₅Ge₀.₂₅", "note": "In HSE06 and r²SCAN the program warned that an end may lie above its minimum, which would make the barrier from it too low. An H lies between its bonds at only one of HSE06's and r²SCAN's tops. So r²SCAN's zero-point terms may not suit the hybrids' barriers, and neither the hybrids' rates nor an isotope ratio is given.", "HSE06": -0.6, "HISS": -0.73, "LC-ωPBE": -0.69, "r²SCAN": -0.62, "r²SCAN+rVV10": -0.62, "RPBE": -0.43}], "agreement": {"margin": 0.05, "all methods": {"on_each_member's_sign": {"agree": 2, "disagree": 0}, "on_each_pair's_order": {"agree": 1, "disagree": 0}}, "HISS against HSE06": {"on_each_member's_sign": {"agree": 2, "disagree": 0}, "on_each_pair's_order": {"agree": 1, "disagree": 0}, "mean_difference": -0.125, "mean_absolute_difference_as_percent_of_the_mean_size": 24.3, "mean_absolute_difference_in_changes_between_members_as_percent_of_their_mean_size": 5.9}, "LC-ωPBE against HSE06": {"on_each_member's_sign": {"agree": 2, "disagree": 0}, "on_each_pair's_order": {"agree": 1, "disagree": 0}, "mean_difference": -0.09, "mean_absolute_difference_as_percent_of_the_mean_size": 17.5, "mean_absolute_difference_in_changes_between_members_as_percent_of_their_mean_size": 0.0}, "r²SCAN against HSE06": {"on_each_member's_sign": {"agree": 2, "disagree": 0}, "on_each_pair's_order": {"agree": 1, "disagree": 0}, "mean_difference": -0.03, "mean_absolute_difference_as_percent_of_the_mean_size": 5.8, "mean_absolute_difference_in_changes_between_members_as_percent_of_their_mean_size": 11.8}, "r²SCAN+rVV10 against HSE06": {"on_each_member's_sign": {"agree": 2, "disagree": 0}, "on_each_pair's_order": {"agree": 1, "disagree": 0}, "mean_difference": -0.02, "mean_absolute_difference_as_percent_of_the_mean_size": 3.9, "mean_absolute_difference_in_changes_between_members_as_percent_of_their_mean_size": 0.0}, "RPBE against HSE06": {"on_each_member's_sign": {"agree": 2, "disagree": 0}, "on_each_pair's_order": {"agree": 1, "disagree": 0}, "mean_difference": 0.18, "mean_absolute_difference_as_percent_of_the_mean_size": 35.0, "mean_absolute_difference_in_changes_between_members_as_percent_of_their_mean_size": 11.8}}}, {"quantity": "the top's height over the separated reactants, with the site neutral, any molecule in the gas and any carrier at the band edge of the material that each member names, in eV", "methods_and_checks": ["Plane-wave PAW DFT, with waves that fade out about a cutoff of 510 eV and end at 561, the one k-point (¼, ¼, ¼) and 0.01 eV of Gaussian smearing. A learned potential proposed each route, and r²SCAN and HSE06 each relaxed its ends and its elastic band, unless a member's note says otherwise. The other hybrids are single points on HSE06's path, and the other functionals on r²SCAN's. Each member has its own lowest route, so the partner atoms can differ, as well as what the series changes. A route has a start and an end. Each is this route's own local minimum, with the reactants or the products side by side, and their lowest form can lie well under it. A site alone was relaxed once from the clean stack's structure, with no search for lower forms. Against 10 measured activation energies of H₂'s reaction with dangling bonds and of the H's loss, with zero-point terms, HSE06 was 0.35 eV off on average (16% of their size). That missed our marks, but beat predicting no change between like cases. The others' mean misses were: HISS 0.36 eV (17%), r²SCAN 0.39 eV (18%). At the Si and Ge of a channel, its barriers counted from H₂ in the gas were on average 0.33 eV too low (21%), and its energies to free an H atom 0.48 eV too high (18%). Some of the measured barriers count from H₂ dissolved in the oxide, which could move that first error by 0.1 eV (6%) either way. Those are all in Si, SiGe, SiC or SiO₂, and no other material's, passivant's or step's energy was checked."], "members": [{"member": "0%: a dangling bond on Si, backed by three O, with Si", "note": "In HSE06 and r²SCAN the program warned that an end may lie above its minimum, which would make the barrier from it too low. In HSE06 the path from the end has to climb at least 1.43 eV out of a well past the top, which is more than its barrier. So no rate is given that way. In HSE06 the path passes a well of at least 1.43 eV, so it is more than one step, and only one of its tops was climbed. In HSE06 the path dips at least 1.30 eV under its start on that side of the top, so the barrier from that dip is higher. In r²SCAN the path from the start has to climb at least 1.03 eV out of a well past the top, which is more than its barrier. So no rate is given that way. In r²SCAN the path passes a well of at least 1.03 eV, so it is more than one step, and only one of its tops was climbed. In r²SCAN the path dips at least 0.76 eV under its end on that side of the top, so the barrier from that dip is higher. An H lies between its bonds at only one of HSE06's and r²SCAN's tops. So r²SCAN's zero-point terms may not suit the hybrids' barriers, and neither the hybrids' rates nor an isotope ratio is given.", "HSE06": 0.35, "HISS": 0.38, "LC-ωPBE": 0.48, "r²SCAN": 0.01, "r²SCAN+rVV10": -0.2, "RPBE": 0.61}, {"member": "25%: a dangling bond on Si, backed by three O, with Si₀.₇₅Ge₀.₂₅", "note": "In HSE06 and r²SCAN the program warned that an end may lie above its minimum, which would make the barrier from it too low. An H lies between its bonds at only one of HSE06's and r²SCAN's tops. So r²SCAN's zero-point terms may not suit the hybrids' barriers, and neither the hybrids' rates nor an isotope ratio is given.", "HSE06": 0.33, "HISS": 0.36, "LC-ωPBE": 0.51, "r²SCAN": 0.02, "r²SCAN+rVV10": -0.2, "RPBE": 0.62}], "agreement": {"margin": 0.05, "all methods": {"on_each_member's_sign": {"agree": 0, "disagree": 2}, "on_each_pair's_order": {"agree": 0, "disagree": 0, "too_close_to_tell": 1}}, "HISS against HSE06": {"on_each_member's_sign": {"agree": 2, "disagree": 0}, "on_each_pair's_order": {"agree": 0, "disagree": 0, "too_close_to_tell": 1}, "mean_difference": 0.03, "mean_absolute_difference_as_percent_of_the_mean_size": 8.8, "mean_absolute_difference_in_changes_between_members_as_percent_of_their_mean_size": null}, "LC-ωPBE against HSE06": {"on_each_member's_sign": {"agree": 2, "disagree": 0}, "on_each_pair's_order": {"agree": 0, "disagree": 0, "too_close_to_tell": 1}, "mean_difference": 0.155, "mean_absolute_difference_as_percent_of_the_mean_size": 45.6, "mean_absolute_difference_in_changes_between_members_as_percent_of_their_mean_size": null}, "r²SCAN against HSE06": {"on_each_member's_sign": {"agree": 0, "disagree": 0, "too_close_to_tell": 2}, "on_each_pair's_order": {"agree": 0, "disagree": 0, "too_close_to_tell": 1}, "mean_difference": -0.325, "mean_absolute_difference_as_percent_of_the_mean_size": 95.6, "mean_absolute_difference_in_changes_between_members_as_percent_of_their_mean_size": null}, "r²SCAN+rVV10 against HSE06": {"on_each_member's_sign": {"agree": 0, "disagree": 2}, "on_each_pair's_order": {"agree": 0, "disagree": 0, "too_close_to_tell": 1}, "mean_difference": -0.54, "mean_absolute_difference_as_percent_of_the_mean_size": 158.8, "mean_absolute_difference_in_changes_between_members_as_percent_of_their_mean_size": null}, "RPBE against HSE06": {"on_each_member's_sign": {"agree": 2, "disagree": 0}, "on_each_pair's_order": {"agree": 0, "disagree": 0, "too_close_to_tell": 1}, "mean_difference": 0.275, "mean_absolute_difference_as_percent_of_the_mean_size": 80.9, "mean_absolute_difference_in_changes_between_members_as_percent_of_their_mean_size": null}}}]}